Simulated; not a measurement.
{"formula": "PdN2F2", "space_group": "C2/m", "property": "orbital make-up of the electronic states", "method": {"name": "r²SCAN+rVV10, with Löwdin's projections of the states", "program": "our DFT code", "known_error": "In our tests on 61 crystals, our DFT code and VASP agreed within 0.05 eV on a centre and 1 point on a share nine times in ten, but another choice of orbitals often changes a share by 10 to 60% of itself, and typically moves a centre by 0.1 eV, or by 0.3 for an early metal's d and 0.7 for a metal's p."}, "notes": ["Our DFT code projects the states on free atoms' orbitals, made orthogonal by Löwdin's method, and our own script averages over energy, so counts and shares are approximate.", "A shell's centre is the mean energy of the middle 80% of its filled states, over all its element's atoms, and its marks are the means around their 10% and 90% points. Its count includes its share of the bonds, so a formally empty shell has one too.", "What a shell has below the lowest energy that is counted, as in the 2s bands of N, O and F, is left out, so its count can be short.", "Energies are from the valence-band top, and states are counted down to −12 eV. A shell may have gaps between its marks, so its centre is a mean and needn't be a level. Weight in a distant band can pull a mark far out, and the centre too.", "The shares of the highest filled and the lowest empty state are means over any states that are degenerate with them. Those within 0.3 eV can differ, since a flatter band nearby can outweigh that state.", "The rest of the states lies in shells that aren't named, such as most elements' outer s, or in no orbital, as between the atoms. Most metals' empty p shells aren't projected on, so their neighbours' counts and shares take in part of that weight."], "caution": "The crystal's structure or ground state is in some doubt; see the notes after the results.", "values": {"filled_shells": {"Pd 4d": {"electrons_per_atom": 8.4, "centre_eV": -1.58, "lower_mark_eV": -6.0, "upper_mark_eV": -0.3}, "N 2p": {"electrons_per_atom": 3.0, "centre_eV": -5.31, "lower_mark_eV": -7.3, "upper_mark_eV": -3.9}, "F 2p": {"electrons_per_atom": 5.5, "centre_eV": -5.08, "lower_mark_eV": -6.6, "upper_mark_eV": -2.5}}, "shares_within_0.3_eV_of_the_valence_band_top_percent": {"Pd 4d": 77, "F 2p": 16, "N 2p": 1, "the rest": 6}, "shares_within_0.3_eV_of_the_conduction_band_bottom_percent": {"Pd 4d": 66, "F 2p": 28, "the rest": 5}, "shares_of_the_highest_filled_state_percent": {"Pd 4d": 67, "F 2p": 25, "the rest": 7}, "shares_of_the_lowest_empty_state_percent": {"Pd 4d": 67, "F 2p": 27, "the rest": 6}}, "structure": {"cell": {"a": 7.468, "b": 3.037, "c": 6.966, "beta": 90.06}, "sites": [["Pd", "2a", 0, 0, 0], ["N", "4i", 0.0574, 0, 0.4513], ["F", "4i", 0.3711, 0, 0.1271]], "relaxed_in": "r²SCAN+rVV10", "starting_structure": "a calculated one from the Alexandria database"}, "ground_state": {"method": "r²SCAN+rVV10", "program": "our DFT code", "energy_above_hull_meV_per_atom": 128, "magnetic_order": "none"}, "notes_on_the_results": {"notes": ["The remaining notes are on the crystal's structure and ground state.", "The crystal's relaxation began in space group P-1 with 5 atoms in the primitive cell, and ended within 0.03 Å of the higher symmetry of space group C2/m.", "In our tests on compounds of Rh, Ir, Pd, Pt or Au with oxygen or a halogen, so narrow a gap in r²SCAN+rVV10 was typically 45 to 65% narrower than HSE06's, which may itself be too wide."]}, "run_times": {"this_property": ["Our DFT code, r²SCAN+rVV10 single point with density of states (5 atoms, 252 k-points, 2,400-point k-mesh for the density of states): 16 s on 16 vCPUs (AMD EPYC)."]}}